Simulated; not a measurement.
{"formula": "Mn2CrTe6", "space_group": "P-31m", "property": "plasma frequency and Fermi velocity", "method": {"name": "r²SCAN+rVV10", "program": "The DFT code and BoltzTraP2 26.3.1", "known_error": "In our tests on 28 metals, its plasma frequencies missed the measured ones by 13% in the median and were mostly too high, most of all in the magnets Fe and FeSn, at 1.7 and 2.6 times the measured."}, "notes": ["BoltzTraP2 interpolated the bands from 168 irreducible k-points. The sums over the Fermi surface are at 300 K, without spin–orbit coupling. The plasma frequency is Drude's, unscreened. All electrons are taken to have one mean free path λ, which isn't calculated. Correlations that make electrons heavier are left out.", "These are the figures of the magnetic order that is given, and can change much with that order.", "The remaining notes are on the crystal's structure and ground state.", "r²SCAN+rVV10 can give a metal moments that are too large, or that the real one lacks, and can choose the wrong order."], "caution": "The crystal's structure or ground state is in some doubt; see the notes after the results.", "values": {"plasma_frequency_eV": 2.73, "rms_fermi_velocity_1e5_m_per_s": 5.32, "resistivity_times_mean_free_path_1e-16_ohm_m2": 36.7, "lowest_plasma_frequency_eV": 2.17, "highest_plasma_frequency_eV": 2.98, "resistivity_times_mean_free_path_along_best_axis_1e-16_ohm_m2": 30.7, "resistivity_times_mean_free_path_along_worst_axis_1e-16_ohm_m2": 60.2}, "structure": {"cell": {"a": 6.803, "c": 5.932}, "sites": [["Mn", "2c", "1/3", "2/3", 0], ["Cr", "1a", 0, 0, 0], ["Te", "6k", 0.3347, 0, 0.2484]], "relaxed_in": "r²SCAN+rVV10", "starting_structure": "a calculated one from the Alexandria database"}, "ground_state": {"method": "r²SCAN+rVV10", "program": "dft", "energy_above_hull_meV_per_atom": 0, "magnetic_order": "antiferromagnetic", "kind_of_order_is_decided_in_this_method": false}, "notes_on_the_results": {"notes": ["The plasma frequency is 2.98 eV in the ab plane and 2.17 along c, with a root mean square of 2.73. On their own k-mesh, these sums have 0.27 states per eV and atom at the Fermi level.", "The resistivity times λ is 30.7 × 10⁻¹⁶ Ω m² in the ab plane and 60.2 along c, with a harmonic mean of 36.7.", "The remaining notes are on the crystal's structure and ground state.", "The magnetic order is undecided, since the lowest states are too close to rank with confidence."]}, "run_times": {"this_property": ["r²SCAN+rVV10 single point with band energies, 5 runs (18 atoms, 256 k-points, spin-polarised): from 33 s (bands at 28 k-points) to 1.9 min (bands at 320 k-points) on 16 vCPUs (AMD EPYC), summing to 5.8 min.", "BoltzTraP2, band interpolation and Boltzmann transport, 3 runs (18 atoms, 16 bands): from 6 s (28 irreducible k-points) to 7 s (168 irreducible k-points) on 4 vCPUs (AMD EPYC), summing to 19 s.", "Together these used 94 vCPU-minutes."]}}